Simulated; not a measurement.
{"formula": "NaI", "space_group": "Fm-3m", "property": "the electronic and static permittivities, Born charges and optical vibrations at Γ", "method": {"name": "the dielectric response, starting from the crystal as relaxed in PBE0", "program": "our DFT code", "run_in": "PBE0", "as_run": ["Our DFT code calculated the response to a field and the vibrations at Γ by perturbation theory in PBE0, for the relaxed crystal."], "by_quantity": ["birefringence: PBE0, of the electrons alone, at long wavelengths; in size", "refractive index: PBE0, of the electrons alone, at long wavelengths"], "in_general": "Perturbation theory gives the electronic permittivity and, except in most magnets, the Born charges. Where it can't take the ground state's functional, another stands in. Harmonic vibrations give the ions' part. Against measurements, r²SCAN's electronic permittivity was typically 5% off (HSE06's 2%), at worst 31% high or 66% low, and the top frequency 3%. Across 120 crystals, r²SCAN's static permittivity was typically 4% off below 20, and 21% above. Our DFT code gives the electrons' response and force constants. A repeat uses VASP. Our own scripts take slopes where runs give only forces or Berry phases, impose symmetry and sum rules, find the modes, and apply Gonze and Lee's formulas."}, "notes": ["Our DFT code calculated the response to a field and the vibrations at Γ by perturbation theory in PBE0, for the relaxed crystal."], "structure": {"cell": {"a": 6.488}, "sites": [["Na", "4a", 0, 0, 0], ["I", "4b", 0.5, 0.5, 0.5]], "relaxed_in": "PBE0", "starting_structure": "a measured one from the Crystallography Open Database"}, "values": {"electronic_permittivity": 3.13, "static_permittivity": 7.7, "refractive_index": 1.77, "birefringence": 0, "lowest_optical_vibration_at_Γ_in_cm⁻¹": 108, "highest_vibration_at_Γ_without_the_longitudinal_shift_in_cm⁻¹": 108, "highest_vibration_at_Γ_with_the_longitudinal_shift_in_cm⁻¹": 169}, "notes_on_the_results": {"notes": ["Electronic permittivity ε∞, with the ions held: 3.13. Well below the gap and above the vibrations, the mean gives a refractive index of 1.770.", "Born charges in e, as means over directions: Na +1.20, I −1.20.", "Static permittivity, with the ions free and the cell held: 7.72. The ions' part comes from the vibration at 108 cm⁻¹, whose kinetic energy is 85% Na and 15% I.", "Optical vibrations at Γ, without the longitudinal shift, in cm⁻¹: 108* (×3). Those marked * are infrared-active. With the field that a long polar wave brings, the highest frequency in any direction is 169 cm⁻¹."]}, "run_times": {"this_calculation": ["Our DFT code, PBE0 DFPT Γ-point phonons with their ground state (2 atoms, 5×5×5 k-mesh): 14 s on 16 vCPUs (Intel Xeon).", "Our DFT code, PBE0 single point (2 atoms, 4×4×4 k-mesh): 3 s on 16 vCPUs (Intel Xeon).", "Our DFT code, PBE0 DFPT permittivity and Born charges with their ground state, 2 runs (2 atoms): 14 s (4×4×4 k-mesh) and 20 s (5×5×5 k-mesh) on 16 vCPUs (Intel Xeon).", "Together these used 14 vCPU-minutes."]}}